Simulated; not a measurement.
{"series": "On amorphous HfF₄, one Hf atom takes 3 of an anionic ligand in exchange for the surface's halide", "what_changes": "the ligand", "about": "These values are gathered from the members' own records, and the series may have further members that aren't given here. A pair of members is compared in the methods that have both. The methods disagree on it if two put it in opposite orders, each by more than any stated margin, and it's otherwise too close to tell if one is within that margin. Signs are counted likewise. A percentage is null where the mean size is within the margin. Agreement between methods doesn't show that they're right.", "quantities": [{"quantity": "the energy to take up the last ligand from its acid, in eV", "methods_and_checks": ["A model of a step in thermal atomic layer etching. Materials and reagents are varied systematically, so this pair needn't be a known or workable etch. Each value is the energy of its equation's right side less the left, so a large positive one is a very unfavourable step. What isn't in square brackets is a gas. Each gas is the one written molecule, though some would condense or form dimers, as those of Al and Ga do strongly. Plane-wave PAW DFT, with no zero-point terms. Learned potentials proposed the structures, r²SCAN+rVV10 converged them, and any other method is a single point on those. RPBE has no dispersion term, so can put a state that dispersion binds, as it does a large adsorbed molecule, far too high. This sort missed our check against the temperatures at which chlorosilanes and TiCl₄ begin to etch fluoride powders, which tests only an order. Over 17 cases, the energy of an atom's whole removal from one flat face in r²SCAN+rVV10 put 28 of 38 like pairs (74%) in the measured order, where the mark was 75% and chance gives 50%. Those cases rest on seven slabs, and no other ligand or sort of surface was tested. With two or more ligands on the atom, one search alone can miss a far lower form. "], "members": [{"member": "Br", "note": "[Hf with 2 Br] + HBr → [Hf with 3 Br] + HF. By a learned potential, the surface with 3 Br on its Hf atom and 3 F fewer is metastable by about 0.3 eV. Its own record lists a doubt.", "r²SCAN+rVV10": 0.46, "HSE06-D3(BJ)": 0.29, "rev-vdW-DF2": 0.45, "RPBE": 0.63, "ωB97M-V": 0.44}, {"member": "CH₃", "note": "[Hf with 2 CH₃] + CH₄ → [Hf with 3 CH₃] + HF. With 2 CH₃, a form with a ligand on a neighbouring atom may lie lower. With 3 CH₃, a form with a ligand on a neighbouring atom may lie lower. Its own record lists a doubt.", "r²SCAN+rVV10": 2.89, "HSE06-D3(BJ)": 2.79, "rev-vdW-DF2": 2.81, "RPBE": 3.06, "ωB97M-V": 2.83}, {"member": "Cl", "note": "[Hf with 2 Cl] + HCl → [Hf with 3 Cl] + HF. Its own record lists a doubt.", "r²SCAN+rVV10": 0.43, "HSE06-D3(BJ)": 0.31, "rev-vdW-DF2": 0.41, "RPBE": 0.53, "ωB97M-V": 0.43}, {"member": "C₂H₅", "note": "[Hf with 2 C₂H₅] + C₂H₆ → [Hf with 3 C₂H₅] + HF. With 2 C₂H₅, a form with a ligand on a neighbouring atom may lie lower. With 3 C₂H₅, a form with a ligand on a neighbouring atom may lie lower. Its own record lists a doubt.", "r²SCAN+rVV10": 2.95, "HSE06-D3(BJ)": 2.91, "rev-vdW-DF2": 2.92, "RPBE": 3.52, "ωB97M-V": 2.84}, {"member": "H", "note": "[Hf with 2 H] + H₂ → [Hf with 3 H] + HF. With 2 H, a form with a ligand on a neighbouring atom may lie lower. With 2 H, 1 H lies under the surface, and no way there was calculated. So that state's energy isn't that of binding on top. With 3 H, a form with a ligand on a neighbouring atom may lie lower. With 3 H, 2 H lie under the surface, and no way there was calculated. So that state's energy isn't that of binding on top. With 3 H, 1 of the surface's own F has gone to a new site, and that state's energy includes this, on which the methods can differ much. Its own record lists a doubt.", "r²SCAN+rVV10": 2.08, "HSE06-D3(BJ)": 1.67, "rev-vdW-DF2": 1.86, "RPBE": 1.44, "ωB97M-V": 1.93}, {"member": "HCOO", "note": "[Hf with 2 HCOO] + HCOOH → [Hf with 3 HCOO] + HF. Its own record lists a doubt.", "r²SCAN+rVV10": 0.05, "HSE06-D3(BJ)": 0.08, "RPBE": 0.57, "ωB97M-V": 0.02}, {"member": "I", "note": "[Hf with 2 I] + HI → [Hf with 3 I] + HF. By a learned potential, the surface with 3 I on its Hf atom and 3 F fewer is metastable by about 0.3 eV. Its own record lists a doubt.", "r²SCAN+rVV10": 0.64, "HSE06-D3(BJ)": 0.42, "rev-vdW-DF2": 0.63, "RPBE": 0.95, "ωB97M-V": 0.6}, {"member": "Me₂amd", "note": "[Hf with 2 Me₂amd] + H(Me₂amd) → [Hf with 3 Me₂amd] + HF. With 3 Me₂amd, the Hf atom has moved 3.3 Å from its site, and is already partly removed. Me₂amd is N,N'-dimethylacetamidinate. By a learned potential, the surface with 3 Me₂amd on its Hf atom and 3 F fewer is metastable by about 0.9 eV. Its own record lists a doubt.", "r²SCAN+rVV10": 1.1, "HSE06-D3(BJ)": 0.92, "rev-vdW-DF2": 0.78, "RPBE": 0.67, "ωB97M-V": 1.0}, {"member": "NMe₂", "note": "[Hf with 2 NMe₂] + HNMe₂ → [Hf with 3 NMe₂] + HF. NMe₂ is dimethylamide. By a learned potential, the surface with 3 NMe₂ on its Hf atom and 3 F fewer is metastable by about 0.5 eV. Its own record lists a doubt.", "r²SCAN+rVV10": 1.4, "HSE06-D3(BJ)": 1.4, "rev-vdW-DF2": 1.42, "RPBE": 2.29, "ωB97M-V": 1.41}, {"member": "OCH₃", "note": "[Hf with 2 OCH₃] + CH₃OH → [Hf with 3 OCH₃] + HF. Its own record lists a doubt.", "r²SCAN+rVV10": 0.31, "HSE06-D3(BJ)": 0.24, "rev-vdW-DF2": 0.27, "RPBE": 0.51, "ωB97M-V": 0.29}, {"member": "acac", "note": "[Hf with 2 acac] + Hacac → [Hf with 3 acac] + HF. With 3 acac, 2 of the surface's own F have gone to new sites, and that state's energy includes this, on which the methods can differ much. acac is acetylacetonate. By a learned potential, the surface with 3 acac on its Hf atom and 3 F fewer is metastable by about 0.4 eV. Its own record lists a doubt.", "r²SCAN+rVV10": 0.42, "HSE06-D3(BJ)": 0.41, "rev-vdW-DF2": 0.53, "RPBE": 1.51, "ωB97M-V": 0.24}, {"member": "hfac", "note": "[Hf with 2 hfac] + Hhfac → [Hf with 3 hfac] + HF. With 3 hfac, the Hf atom has moved 2.2 Å from its site. hfac is hexafluoroacetylacetonate. By a learned potential, the surface with 3 hfac on its Hf atom and 3 F fewer is metastable by about 0.8 eV. Its own record lists a doubt.", "r²SCAN+rVV10": 0.74, "HSE06-D3(BJ)": 0.97, "rev-vdW-DF2": 0.84, "RPBE": 1.92, "ωB97M-V": 0.75}]}, {"quantity": "the energy for the atom to leave with its ligands, in eV", "methods_and_checks": ["A model of a step in thermal atomic layer etching. Materials and reagents are varied systematically, so this pair needn't be a known or workable etch. Each value is the energy of its equation's right side less the left, so a large positive one is a very unfavourable step. What isn't in square brackets is a gas. Each gas is the one written molecule, though some would condense or form dimers, as those of Al and Ga do strongly. Plane-wave PAW DFT, with no zero-point terms. Learned potentials proposed the structures, r²SCAN+rVV10 converged them, and any other method is a single point on those. RPBE has no dispersion term, so can put a state that dispersion binds, as it does a large adsorbed molecule, far too high. This sort missed our check against the temperatures at which chlorosilanes and TiCl₄ begin to etch fluoride powders, which tests only an order. Over 17 cases, the energy of an atom's whole removal from one flat face in r²SCAN+rVV10 put 28 of 38 like pairs (74%) in the measured order, where the mark was 75% and chance gives 50%. Those cases rest on seven slabs, and no other ligand or sort of surface was tested. With two or more ligands on the atom, one search alone can miss a far lower form. "], "members": [{"member": "Br", "note": "[Hf with 3 Br] → [vacancy] + HfFBr₃. By a learned potential, the surface with 3 Br on its Hf atom and 3 F fewer is metastable by about 0.3 eV. Its own record lists a doubt.", "r²SCAN+rVV10": 2.65, "HSE06-D3(BJ)": 2.56, "rev-vdW-DF2": 1.91, "ωB97M-V": 2.77}, {"member": "CH₃", "note": "[Hf with 3 CH₃] → [vacancy] + HfF(CH₃)₃. With 3 CH₃, a form with a ligand on a neighbouring atom may lie lower. Its own record lists a doubt.", "r²SCAN+rVV10": 2.5, "HSE06-D3(BJ)": 2.32, "rev-vdW-DF2": 1.84, "RPBE": 0.01, "ωB97M-V": 2.57}, {"member": "Cl", "note": "[Hf with 3 Cl] → [vacancy] + HfFCl₃. Its own record lists a doubt.", "r²SCAN+rVV10": 2.69, "HSE06-D3(BJ)": 2.54, "rev-vdW-DF2": 1.97, "RPBE": 0.1, "ωB97M-V": 2.78}, {"member": "C₂H₅", "note": "[Hf with 3 C₂H₅] → [vacancy] + HfF(C₂H₅)₃. With 3 C₂H₅, a form with a ligand on a neighbouring atom may lie lower. Its own record lists a doubt.", "r²SCAN+rVV10": 2.79, "HSE06-D3(BJ)": 2.51, "rev-vdW-DF2": 1.98, "ωB97M-V": 2.91}, {"member": "H", "note": "[Hf with 3 H] → [vacancy] + HfH₃F. With 3 H, a form with a ligand on a neighbouring atom may lie lower. With 3 H, 2 H lie under the surface, and no way there was calculated. So that state's energy isn't that of binding on top. With 3 H, 1 of the surface's own F has gone to a new site, and that state's energy includes this, on which the methods can differ much. Its own record lists a doubt.", "r²SCAN+rVV10": 3.63, "HSE06-D3(BJ)": 3.75, "rev-vdW-DF2": 3.28, "RPBE": 2.36, "ωB97M-V": 3.56}, {"member": "HCOO", "note": "[Hf with 3 HCOO] → [vacancy] + HfF(HCOO)₃. Its own record lists a doubt.", "r²SCAN+rVV10": 4.03, "HSE06-D3(BJ)": 3.79, "rev-vdW-DF2": 3.22, "ωB97M-V": 4.17}, {"member": "I", "note": "[Hf with 3 I] → [vacancy] + HfFI₃. By a learned potential, the surface with 3 I on its Hf atom and 3 F fewer is metastable by about 0.3 eV. Its own record lists a doubt.", "r²SCAN+rVV10": 2.58, "HSE06-D3(BJ)": 2.56, "rev-vdW-DF2": 1.82, "ωB97M-V": 2.74}, {"member": "Me₂amd", "note": "[Hf with 3 Me₂amd] → [vacancy] + HfF(Me₂amd)₃. With 3 Me₂amd, the Hf atom has moved 3.3 Å from its site, and is already partly removed. By a learned potential, the surface with 3 Me₂amd on its Hf atom and 3 F fewer is metastable by about 0.9 eV. Its own record lists a doubt.", "r²SCAN+rVV10": 3.05, "HSE06-D3(BJ)": 2.9, "rev-vdW-DF2": 2.41, "ωB97M-V": 3.18}, {"member": "NMe₂", "note": "[Hf with 3 NMe₂] → [vacancy] + HfF(NMe₂)₃. By a learned potential, the surface with 3 NMe₂ on its Hf atom and 3 F fewer is metastable by about 0.5 eV. Its own record lists a doubt.", "r²SCAN+rVV10": 3.43, "HSE06-D3(BJ)": 3.04, "rev-vdW-DF2": 2.49, "ωB97M-V": 3.51}, {"member": "OCH₃", "note": "[Hf with 3 OCH₃] → [vacancy] + HfF(OCH₃)₃. Its own record lists a doubt.", "r²SCAN+rVV10": 3.91, "HSE06-D3(BJ)": 3.62, "rev-vdW-DF2": 3.14, "RPBE": 1.02, "ωB97M-V": 3.95}, {"member": "acac", "note": "[Hf with 3 acac] → [vacancy] + HfF(acac)₃. With 3 acac, 2 of the surface's own F have gone to new sites, and that state's energy includes this, on which the methods can differ much. By a learned potential, the surface with 3 acac on its Hf atom and 3 F fewer is metastable by about 0.4 eV. Its own record lists a doubt.", "r²SCAN+rVV10": 3.47, "HSE06-D3(BJ)": 3.28, "rev-vdW-DF2": 2.57, "ωB97M-V": 3.75}, {"member": "hfac", "note": "[Hf with 3 hfac] → [vacancy] + HfF(hfac)₃. With 3 hfac, the Hf atom has moved 2.2 Å from its site. By a learned potential, the surface with 3 hfac on its Hf atom and 3 F fewer is metastable by about 0.8 eV. Its own record lists a doubt.", "r²SCAN+rVV10": 2.62, "HSE06-D3(BJ)": 1.86, "rev-vdW-DF2": 1.52, "RPBE": -2.37, "ωB97M-V": 2.66}]}, {"quantity": "the energy of the whole removal from this site, in eV", "methods_and_checks": ["A model of a step in thermal atomic layer etching. Materials and reagents are varied systematically, so this pair needn't be a known or workable etch. Each value is the energy of its equation's right side less the left, so a large positive one is a very unfavourable step. What isn't in square brackets is a gas. Each gas is the one written molecule, though some would condense or form dimers, as those of Al and Ga do strongly. Plane-wave PAW DFT, with no zero-point terms. Learned potentials proposed the structures, r²SCAN+rVV10 converged them, and any other method is a single point on those. RPBE has no dispersion term, so can put a state that dispersion binds, as it does a large adsorbed molecule, far too high. This sort missed our check against the temperatures at which chlorosilanes and TiCl₄ begin to etch fluoride powders, which tests only an order. Over 17 cases, the energy of an atom's whole removal from one flat face in r²SCAN+rVV10 put 28 of 38 like pairs (74%) in the measured order, where the mark was 75% and chance gives 50%. Those cases rest on seven slabs, and no other ligand or sort of surface was tested. With two or more ligands on the atom, one search alone can miss a far lower form. "], "members": [{"member": "Br", "note": "[surface] + 3 HBr → [vacancy] + HfFBr₃ + 3 HF. Its own record lists a doubt.", "r²SCAN+rVV10": 3.55, "HSE06-D3(BJ)": 3.04, "rev-vdW-DF2": 2.89, "RPBE": 1.4, "ωB97M-V": 3.62}, {"member": "CH₃", "note": "[surface] + 3 CH₄ → [vacancy] + HfF(CH₃)₃ + 3 HF. Its own record lists a doubt.", "r²SCAN+rVV10": 10.23, "HSE06-D3(BJ)": 9.58, "rev-vdW-DF2": 9.28, "RPBE": 7.72, "ωB97M-V": 10.08}, {"member": "Cl", "note": "[surface] + 3 HCl → [vacancy] + HfFCl₃ + 3 HF. Its own record lists a doubt.", "r²SCAN+rVV10": 3.56, "HSE06-D3(BJ)": 3.1, "rev-vdW-DF2": 2.86, "RPBE": 1.37, "ωB97M-V": 3.61}, {"member": "C₂H₅", "note": "[surface] + 3 C₂H₆ → [vacancy] + HfF(C₂H₅)₃ + 3 HF. Its own record lists a doubt.", "r²SCAN+rVV10": 10.46, "HSE06-D3(BJ)": 9.86, "rev-vdW-DF2": 9.51, "RPBE": 8.19, "ωB97M-V": 10.37}, {"member": "H", "note": "[surface] + 3 H₂ → [vacancy] + HfH₃F + 3 HF. Its own record lists a doubt.", "r²SCAN+rVV10": 9.99, "HSE06-D3(BJ)": 9.11, "rev-vdW-DF2": 9.05, "RPBE": 7.19, "ωB97M-V": 9.59}, {"member": "HCOO", "note": "[surface] + 3 HCOOH → [vacancy] + HfF(HCOO)₃ + 3 HF. Its own record lists a doubt.", "r²SCAN+rVV10": 3.37, "HSE06-D3(BJ)": 3.2, "rev-vdW-DF2": 2.85, "RPBE": 1.9, "ωB97M-V": 3.35}, {"member": "I", "note": "[surface] + 3 HI → [vacancy] + HfFI₃ + 3 HF. Its own record lists a doubt.", "r²SCAN+rVV10": 3.97, "HSE06-D3(BJ)": 3.37, "rev-vdW-DF2": 3.31, "RPBE": 1.81, "ωB97M-V": 4.07}, {"member": "Me₂amd", "note": "[surface] + 3 H(Me₂amd) → [vacancy] + HfF(Me₂amd)₃ + 3 HF. Its own record lists a doubt.", "r²SCAN+rVV10": 4.24, "HSE06-D3(BJ)": 3.85, "rev-vdW-DF2": 3.54, "RPBE": 3.1, "ωB97M-V": 4.14}, {"member": "NMe₂", "note": "[surface] + 3 HNMe₂ → [vacancy] + HfF(NMe₂)₃ + 3 HF. Its own record lists a doubt.", "r²SCAN+rVV10": 6.44, "HSE06-D3(BJ)": 5.99, "rev-vdW-DF2": 5.53, "RPBE": 4.47, "ωB97M-V": 6.48}, {"member": "OCH₃", "note": "[surface] + 3 CH₃OH → [vacancy] + HfF(OCH₃)₃ + 3 HF. Its own record lists a doubt.", "r²SCAN+rVV10": 4.31, "HSE06-D3(BJ)": 3.9, "rev-vdW-DF2": 3.46, "RPBE": 2.19, "ωB97M-V": 4.29}, {"member": "acac", "note": "[surface] + 3 Hacac → [vacancy] + HfF(acac)₃ + 3 HF. Its own record lists a doubt.", "r²SCAN+rVV10": 2.68, "HSE06-D3(BJ)": 2.48, "rev-vdW-DF2": 2.24, "RPBE": 1.69, "ωB97M-V": 2.49}, {"member": "hfac", "note": "[surface] + 3 Hhfac → [vacancy] + HfF(hfac)₃ + 3 HF. Its own record lists a doubt.", "r²SCAN+rVV10": 2.39, "HSE06-D3(BJ)": 2.26, "rev-vdW-DF2": 1.97, "RPBE": 1.53, "ωB97M-V": 2.29}], "agreement": {"margin": 0.03, "all methods but RPBE": {"on_each_member's_sign": {"agree": 12, "disagree": 0}, "on_each_pair's_order": {"agree": 62, "disagree": 3, "too_close_to_tell": 1}}, "all methods": {"on_each_member's_sign": {"agree": 12, "disagree": 0}, "on_each_pair's_order": {"agree": 57, "disagree": 8, "too_close_to_tell": 1}}, "HSE06-D3(BJ) against r²SCAN+rVV10": {"on_each_member's_sign": {"agree": 12, "disagree": 0}, "on_each_pair's_order": {"agree": 63, "disagree": 2, "too_close_to_tell": 1}, "mean_difference": -0.454, "mean_absolute_difference_as_percent_of_the_mean_size": 8.4, "mean_absolute_difference_in_changes_between_members_as_percent_of_their_mean_size": 7.6}, "rev-vdW-DF2 against r²SCAN+rVV10": {"on_each_member's_sign": {"agree": 12, "disagree": 0}, "on_each_pair's_order": {"agree": 63, "disagree": 1, "too_close_to_tell": 2}, "mean_difference": -0.725, "mean_absolute_difference_as_percent_of_the_mean_size": 13.3, "mean_absolute_difference_in_changes_between_members_as_percent_of_their_mean_size": 6.9}, "ωB97M-V against r²SCAN+rVV10": {"on_each_member's_sign": {"agree": 12, "disagree": 0}, "on_each_pair's_order": {"agree": 65, "disagree": 0, "too_close_to_tell": 1}, "mean_difference": -0.0675, "mean_absolute_difference_as_percent_of_the_mean_size": 2.0, "mean_absolute_difference_in_changes_between_members_as_percent_of_their_mean_size": 4.7}, "RPBE against r²SCAN+rVV10": {"on_each_member's_sign": {"agree": 12, "disagree": 0}, "on_each_pair's_order": {"agree": 57, "disagree": 8, "too_close_to_tell": 1}, "mean_difference": -1.89, "mean_absolute_difference_as_percent_of_the_mean_size": 34.7, "mean_absolute_difference_in_changes_between_members_as_percent_of_their_mean_size": 21.4}}}]}